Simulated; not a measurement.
{"formula": "Mn3SiS2F6", "space_group": "C2", "property": "infrared spectrum", "method": {"name": "r²SCAN+U (U = 1.7 eV on Mn), from the harmonic vibrations at Γ and the Born charges, with those charges from Berry phases, and with the electronic permittivity in HSE06", "program": "dft", "known_error": "In our tests of r²SCAN on 200 measured infrared and Raman lines of 41 crystals, half of the frequencies were within 1.6% and nine in ten within 7%, soft ones worst, but no intensity was compared with a measurement; none of those tests was on a magnet."}, "notes": ["In our tests HSE06's electronic permittivity was 5% below the measured one in MnO, and 7 to 25% below PBEsol+U's in four oxides.", "By symmetry, the optical modes are 16A + 17B, seen in both Raman and infrared spectra.", "Only a few kinds of bond are examined in naming a mode's motion, so it may also stretch others.", "The magnetic order has less symmetry than the atoms, and the modes are averaged over its domains, so any splitting that it causes is left out.", "The lines are at their harmonic, transverse frequencies. Stability away from Γ wasn't calculated. Intensities are areas, averaged over directions and for a mole of the formula as it's written. A relative one has the largest as 100. Brackets give the direction of the field that is absorbed. Only the main shares of the kinetic energy are given.", "The remaining notes are on the crystal's structure and ground state.", "In our tests on five chlorides and bromides, the gap in r²SCAN with a U was up to 1.5 eV too narrow. We have tested no fluoride, whose gap may be several eV too narrow.", "r²SCAN+U can choose the wrong magnetic order, or give one to a crystal that really has none."], "caution": "Some of these results are doubtful; see the notes after them.", "structure": {"cell": {"a": 12.866, "b": 6.07, "c": 4.383, "beta": 94.44}, "sites": [["Mn", "2a", 0, 0, 0], ["Mn", "4c", 0.2421, 0.1639, 0.7344], ["Si", "2b", 0, 0.514, 0.5], ["S", "4c", 0.1832, 0.0255, 0.218], ["F", "4c", 0.0526, 0.7139, 0.7342], ["F", "4c", 0.0539, 0.3116, 0.7323], ["F", "4c", 0.1078, 0.512, 0.3058]], "relaxed_in": "r²SCAN+U (U = 1.7 eV on Mn)", "starting_structure": "a calculated one from the Open Quantum Materials Database"}, "values": {"infrared_active_lines": 33, "strongest_line_cm-1": 735, "its_intensity_km_per_mol": 919, "total_intensity_km_per_mol": 4595, "highest_polar_longitudinal_frequency_cm-1": 798, "lines": [{"frequency_cm-1": 81, "symmetry": "A (∥ b)", "relative_intensity": 0, "raman_active": true, "kinetic_energy": "Mn 85%"}, {"frequency_cm-1": 83, "symmetry": "B (⊥ b)", "relative_intensity": 2, "raman_active": true, "kinetic_energy": "Mn 65%, F 16%"}, {"frequency_cm-1": 98, "symmetry": "A (∥ b)", "relative_intensity": 1, "raman_active": true, "kinetic_energy": "Mn 82%, S 16%"}, {"frequency_cm-1": 99, "symmetry": "B (⊥ b)", "relative_intensity": 7, "raman_active": true, "kinetic_energy": "F 73%, Mn 25%", "motion": "turns SiF₆ groups"}, {"frequency_cm-1": 117, "symmetry": "A (∥ b)", "relative_intensity": 3, "raman_active": true, "kinetic_energy": "Mn 65%, F 24%"}, {"frequency_cm-1": 118, "symmetry": "B (⊥ b)", "relative_intensity": 2, "raman_active": true, "kinetic_energy": "Mn 52%, F 43%"}, {"frequency_cm-1": 125, "symmetry": "B (⊥ b)", "relative_intensity": 7, "raman_active": true, "kinetic_energy": "F 47%, Mn 42%"}, {"frequency_cm-1": 129, "symmetry": "A (∥ b)", "relative_intensity": 12, "raman_active": true, "kinetic_energy": "F 65%, Mn 27%"}, {"frequency_cm-1": 138, "symmetry": "B (⊥ b)", "relative_intensity": 10, "raman_active": true, "kinetic_energy": "F 61%, Mn 31%"}, {"frequency_cm-1": 164, "symmetry": "B (⊥ b)", "relative_intensity": 23, "raman_active": true, "kinetic_energy": "F 65%, Mn 33%", "motion": "stretches Mn–F"}, {"frequency_cm-1": 175, "symmetry": "A (∥ b)", "relative_intensity": 27, "raman_active": true, "kinetic_energy": "F 64%, Mn 34%", "motion": "stretches Mn–F"}, {"frequency_cm-1": 207, "symmetry": "B (⊥ b)", "relative_intensity": 0, "raman_active": true, "kinetic_energy": "Mn 71%, S 26%"}, {"frequency_cm-1": 247, "symmetry": "A (∥ b)", "relative_intensity": 1, "raman_active": true, "kinetic_energy": "S 87%"}, {"frequency_cm-1": 267, "symmetry": "B (⊥ b)", "relative_intensity": 23, "raman_active": true, "kinetic_energy": "F 42%, S 37%, Mn 21%"}, {"frequency_cm-1": 272, "symmetry": "B (⊥ b)", "relative_intensity": 12, "raman_active": true, "kinetic_energy": "F 56%, S 29%, Mn 15%"}, {"frequency_cm-1": 288, "symmetry": "A (∥ b)", "relative_intensity": 6, "raman_active": true, "kinetic_energy": "F 64%, S 23%", "motion": "bends SiF₆ groups"}, {"frequency_cm-1": 292, "symmetry": "A (∥ b)", "relative_intensity": 3, "raman_active": true, "kinetic_energy": "F 97%", "motion": "bends SiF₆ groups"}, {"frequency_cm-1": 299, "symmetry": "B (⊥ b)", "relative_intensity": 17, "raman_active": true, "kinetic_energy": "S 66%, Mn 30%"}, {"frequency_cm-1": 301, "symmetry": "A (∥ b)", "relative_intensity": 2, "raman_active": true, "kinetic_energy": "S 64%, F 19%, Mn 18%"}, {"frequency_cm-1": 320, "symmetry": "A (∥ b)", "relative_intensity": 13, "raman_active": true, "kinetic_energy": "S 59%, F 21%, Mn 19%"}, {"frequency_cm-1": 327, "symmetry": "B (⊥ b)", "relative_intensity": 32, "raman_active": true, "kinetic_energy": "S 72%, Mn 23%"}, {"frequency_cm-1": 386, "symmetry": "A (∥ b)", "relative_intensity": 0, "raman_active": true, "kinetic_energy": "F 98%", "motion": "bends SiF₆ groups"}, {"frequency_cm-1": 398, "symmetry": "B (⊥ b)", "relative_intensity": 1, "raman_active": true, "kinetic_energy": "F 95%", "motion": "bends SiF₆ groups"}, {"frequency_cm-1": 402, "symmetry": "A (∥ b)", "relative_intensity": 0, "raman_active": true, "kinetic_energy": "F 98%", "motion": "bends SiF₆ groups"}, {"frequency_cm-1": 449, "symmetry": "B (⊥ b)", "relative_intensity": 0, "raman_active": true, "kinetic_energy": "F 96%", "motion": "stretches Si–F antisymmetrically"}, {"frequency_cm-1": 455, "symmetry": "B (⊥ b)", "relative_intensity": 7, "raman_active": true, "kinetic_energy": "F 79%, Si 21%", "motion": "bends SiF₆ groups"}, {"frequency_cm-1": 475, "symmetry": "A (∥ b)", "relative_intensity": 3, "raman_active": true, "kinetic_energy": "F 84%", "motion": "bends SiF₆ groups"}, {"frequency_cm-1": 486, "symmetry": "A (∥ b)", "relative_intensity": 4, "raman_active": true, "kinetic_energy": "F 90%", "motion": "stretches Si–F antisymmetrically"}, {"frequency_cm-1": 487, "symmetry": "B (⊥ b)", "relative_intensity": 8, "raman_active": true, "kinetic_energy": "F 78%, Si 20%", "motion": "bends SiF₆ groups"}, {"frequency_cm-1": 666, "symmetry": "B (⊥ b)", "relative_intensity": 78, "raman_active": true, "kinetic_energy": "Si 59%, F 41%", "motion": "stretches Si–F antisymmetrically"}, {"frequency_cm-1": 667, "symmetry": "A (∥ b)", "relative_intensity": 2, "raman_active": true, "kinetic_energy": "F 97%", "motion": "stretches Si–F symmetrically"}, {"frequency_cm-1": 701, "symmetry": "A (∥ b)", "relative_intensity": 94, "raman_active": true, "kinetic_energy": "Si 59%, F 40%", "motion": "stretches Si–F antisymmetrically"}, {"frequency_cm-1": 735, "symmetry": "B (⊥ b)", "relative_intensity": 100, "raman_active": true, "kinetic_energy": "Si 61%, F 39%", "motion": "stretches Si–F antisymmetrically"}]}, "ground_state": {"method": "r²SCAN+U", "program": "dft", "energy_above_hull_meV_per_atom": 60, "magnetic_order": "ferrimagnetic"}, "notes_on_the_results": {"notes": ["The second strongest line, at 701 cm⁻¹, is 94% as strong as the strongest, so a small error could make them change places.", "The Born charges, as means over directions and each element's atoms, are 2.17 for Mn, 4.09 for Si, −1.63 for S and −1.22 for F. A line's dipole needn't follow from the mean Born charges, since their principal values run from 1.72 to 2.96 for Mn, from −2.09 to −1.33 for S and from −1.85 to −0.76 for F.", "The remaining notes are on the crystal's structure and ground state.", "The crystal's relaxation began in space group P-3m1 with 12 atoms in the primitive cell, and didn't keep that symmetry.", "In rougher runs, whose k-points may differ, another magnetic order lies only 2.9 meV per Mn below the one that is given, and has a gap in r²SCAN+U that is about 0.7 eV wider."]}, "run_times": {"this_property": ["r²SCAN+U finite-difference Γ-point phonons with their ground state (12 atoms, 60 k-points, spin-polarised): 12 min on 16 vCPUs (Intel Xeon).", "r²SCAN+U single point with Berry-phase polarisation, 73 runs (12 atoms, 96 k-points, spin-polarised): 9 to 64 s each on 16 vCPUs, summing to 25 min.", "HSE06 single point (12 atoms, 18 k-points, spin-polarised): 35 s on 16 vCPUs (Intel Xeon).", "HSE06 DFPT permittivity and Born charges with their ground state (12 atoms, 18 k-points, further k-points of its own for the field's response, spin-polarised): 19 min on 16 vCPUs (Intel Xeon).", "Together these used 15 vCPU-hours."]}}